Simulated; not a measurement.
{"formula": "V8Ru", "space_group": "I4/mmm", "property": "orbital make-up of the electronic states", "method": {"name": "r²SCAN, with Löwdin's projections of the states", "program": "our DFT code", "known_error": "In our tests on 61 crystals, our DFT code and VASP agreed within 0.05 eV on a centre and 1 point on a share nine times in ten, but another choice of orbitals often changes a share by 10 to 60% of itself, and typically moves a centre by 0.1 eV, or by 0.3 for an early metal's d and 0.7 for a metal's p."}, "notes": ["Our DFT code projects the states on free atoms' orbitals, made orthogonal by Löwdin's method, and our own script averages over energy, so counts and shares are approximate.", "A shell's centre is the mean energy of the middle 80% of its filled states, over all its element's atoms, and its marks are the means around their 10% and 90% points. Its count includes its share of the bonds, so a formally empty shell has one too.", "Energies are from the Fermi level, and states are counted down to −12 eV, or −17 for V 3d. A shell may have gaps between its marks, so its centre is a mean and needn't be a level. Weight in a distant band can pull a mark far out, and the centre too.", "Densities of states are of both spins, and are converged to about 5%, except beside narrow peaks and in dips. Those at the Fermi level are averaged over about 0.1 eV, so beside a steep edge they take in its tail.", "The rest of the states lies in shells that aren't named, such as most elements' outer s, or in no orbital, as between the atoms. Most metals' empty p shells aren't projected on, so their neighbours' counts and shares take in part of that weight."], "values": {"filled_shells": {"V 3d": {"electrons_per_atom": 4.0, "centre_eV": -1.46, "lower_mark_eV": -3.3, "upper_mark_eV": -0.3}, "Ru 4d": {"electrons_per_atom": 7.3, "centre_eV": -3.11, "lower_mark_eV": -4.3, "upper_mark_eV": -1.3}}, "states_at_the_fermi_level_per_eV_per_atom": 1.28, "mean_states_per_eV_per_atom_in_ranges_from_the_fermi_level": {"−1.5 to 0 eV": 1.55, "−0.3 to 0 eV": 1.36, "0 to 0.3 eV": 1.04, "0 to 1.5 eV": 0.78}, "shares_at_the_fermi_level_percent": {"V 3d": 86, "Ru 4d": 3, "the rest": 12}, "states_at_the_fermi_level_per_eV_per_atom_of_its_element": {"V 3d": 1.24, "Ru 4d": 0.29}}, "structure": {"cell": {"a": 8.951, "c": 2.962}, "sites": [["V", "8h", 0.3329, 0.3329, 0], ["V", "8i", 0.3349, 0, 0], ["Ru", "2a", 0, 0, 0]], "relaxed_in": "r²SCAN", "starting_structure": "a calculated one from the Open Quantum Materials Database"}, "ground_state": {"method": "r²SCAN", "program": "our DFT code", "energy_above_hull_meV_per_atom": 3, "magnetic_order": "none"}, "notes_on_the_results": {"notes": ["Within 1.5 eV of the Fermi level the density of states, per eV and atom and averaged over about 0.1 eV, is highest (1.82) at −1.15 eV. It stays above half of that from −1.53 to +0.18 eV. Within 1.5 eV of the Fermi level it is lowest (0.46) at +0.50 eV."]}, "run_times": {"this_property": ["Our DFT code, r²SCAN single point with density of states (9 atoms, 13×13×13 k-mesh, 23×23×23 k-mesh for the density of states): 38 s on 16 vCPUs (AMD EPYC)."]}}